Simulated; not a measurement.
{"formula": "YBi", "space_group": "P6_3/mmc", "property": "optical response and colour of a metal", "method": {"name": "r²SCAN+rVV10", "program": "dft", "known_error": "In our tests on 21 metals, its reflectance near 633 nm missed the measured one by 4 percentage points in the median, but by 19 to 28 in copper, TiN and AuAl₂, and in an earlier test by 38 in VN."}, "notes": ["The spectrum is that of independent particles, without local fields or spin–orbit coupling. The free electrons' damping isn't calculated, but taken as 0.1 eV. The transitions between bands are smeared by 0.1 eV, and their lifetimes, which would smooth peaks and dips, are left out.", "A reflectance is a flat surface's at normal incidence, and the colour is that of its mirror reflection in daylight. They and ε are means over polarisations. The film is free-standing and has that mean ε, and the sunlight is AM1.5G. The sphere is far smaller than the wavelength, and a value for a range is a mean over photon energy.", "The lowest plasmon is taken as the first energy at which ε₁ rises through zero with an ε₂ under 2, or under 5 if that zero is sharp. The strongest peak of energy loss can lie far higher. Over 8 eV ε₁ often grazes zero, so the plasmon can be many eV wide, and another zero could have counted. Its energy hasn't been tested against measurement."], "structure": {"cell": {"a": 4.422, "c": 7.563}, "sites": [["Y", "2a", 0, 0, 0], ["Bi", "2c", "1/3", "2/3", 0.25]], "relaxed_in": "r²SCAN+rVV10", "starting_structure": "a calculated one from the Alexandria database"}, "values": {"unscreened_plasma_energy_of_free_electrons_eV": 1.83, "least_unscreened_plasma_energy_over_polarisations_eV": 1.55, "polarisation_of_plasmon_and_onset": "across c", "lowest_plasmon_eV": 12.75, "interband_onset_eV": null, "reflectance_percent": {"450 nm": 43, "550 nm": 40, "633 nm": 40, "650 nm": 39}, "permittivity_at_633_nm": {"ε1": 11, "ε2": 11}, "interband_ε2": {"0.5 eV": 11, "0.75 eV": 14, "1 eV": 13, "1.25 eV": 11, "1.5 eV": 9.5, "2 eV": 11, "3 eV": 12, "5 eV": 12}, "colour_CIELAB": {"L*": 70, "a*": 0, "b*": -3, "C*": 3}, "sunlight_absorbed_by_an_opaque_piece_percent": 60, "daylight_through_a_10_nm_film_percent": 33, "width_of_hyperbolic_range_eV": 0.0, "absorption_of_a_small_sphere_in_water_um2_per_um3": {"400 to 700 nm": 12, "700 to 1350 nm": 4.9}, "mean_interband_ε2_from_800_to_2500_nm": 12}, "ground_state": {"method": "r²SCAN+rVV10", "program": "dft", "energy_above_hull_meV_per_atom": 65, "magnetic_order": "none"}, "notes_on_the_results": {"notes": ["The free electrons' plasma energy is 1.83 eV (2.0 across c and 1.5 along c). The plasmon is given for light polarised across c, where the crystal conducts best. That polarisation's ε₁ first rises through zero at 0.37 eV, but with an ε₂ of 14 that is too damped to count as a plasmon. The lowest zero that is sharp, or has little loss, is the plasmon at 12.75 eV.", "Up to 8 eV, the mean ε₂ of the transitions between bands has local peaks of 15 at 0.8 eV, 15 at 2.7 eV and 12 at 5.0 eV. For light polarised across c, the ε₂ of the transitions between bands is already over 1 at 0.3 eV, the lowest energy that is looked at, so no onset is given. A clear window, in which it stays under 1 just above the plasmon, is looked for only where the plasmon lies under 5 eV.", "The absorption of a small sphere of it in water has no strong, clear peak between 0.5 and 5 eV, but rises to 42 μm² per μm³ by 5 eV. The sphere's plasmon needs ε₁ near −3.5 and a small ε₂.", "From 4.33 eV to 5.11 eV, ε₁ is negative for one polarisation and positive for another, and that is the widest of several such stretches. But to count as hyperbolic it has to be larger in size than ε₂ in both, and no such range is 0.05 eV wide. Within that stretch it comes nearest at 4.88 eV, where ε is 3.8 + 12i across c and −3.4 + 11i along c.", "The remaining notes are on the crystal's structure and ground state.", "The crystal lies 65 meV per atom above another structure of this formula, one from the Materials Project in space group Fm-3m.", "Spin–orbit coupling takes the ground state's density of states at the Fermi level from 0.14 to 0.17 per eV per atom."]}, "run_times": {"this_property": ["r²SCAN+rVV10 single point with independent-particle optics (4 atoms, 600 k-points, 72 bands, k·p interpolation between the k-points): 31 s on 4 vCPUs (Intel Xeon)."]}}